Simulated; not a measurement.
{"formula": "Ba2YCu4O8", "space_group": "Cmmm", "property": "relaxed structure and ground state", "method": {"name": "revPBE+D3", "program": "dft", "in_general": "The crystal is relaxed with density functional theory in a plane-wave PAW code, using revPBE+D3, with spin. That is revPBE, a GGA functional, with the D3(BJ) correction for dispersion forces. DFT starts from a learned potential's guess (PET-MAD or PET-OMat) where that lies near the starting structure, and from the starting structure too where the guess goes far. A few collinear magnetic orders are tried wherever a moment survives, and the relaxation keeps the starting symmetry unless such an order lowers it. All this is at 0 K, for perfectly ordered crystals, without zero-point energy, spin–orbit coupling or a Hubbard U."}, "values": {"volume_Å3_per_atom": 13.47, "density_g_per_cm3": 6.13, "formation_energy_eV_per_atom": -1.588, "band_gap_eV": 0.0, "magnetic_order": "none"}, "structure": {"cell": {"a": 3.89, "b": 27.102, "c": 3.834}, "sites": [["Ba", "4i", 0, 0.1356, 0], ["Y", "2a", 0, 0, 0], ["Cu", "4j", 0, 0.2874, 0.5], ["Cu", "4j", 0, 0.439, 0.5], ["O", "4i", 0, 0.4479, 0], ["O", "4j", 0, 0.0524, 0.5], ["O", "4j", 0, 0.2176, 0.5], ["O", "4j", 0, 0.3554, 0.5]], "relaxed_in": "revPBE+D3", "starting_structure": "a measured one from the Crystallography Open Database", "before_relaxation": {"space_group": "Cmmm", "cell": {"a": 3.871, "b": 27.231, "c": 3.84}, "sites": [["Ba", "4i", 0, 0.135, 0], ["Y", "2a", 0, 0, 0], ["Cu", "4j", 0, 0.287, 0.5], ["Cu", "4j", 0, 0.4386, 0.5], ["O", "4i", 0, 0.4475, 0], ["O", "4j", 0, 0.0521, 0.5], ["O", "4j", 0, 0.2182, 0.5], ["O", "4j", 0, 0.3544, 0.5]]}}, "measured": ["Measured at 295 K: a = 3.871 Å, b = 27.231 Å and c = 3.840 Å (Lightfoot et al., Acta Crystallographica C, 1991; COD 1000031). The relaxed volume is 0.1% smaller. In the measured cell, the relaxed fractional coordinates put every atom within 0.03 Å of its measured place."], "notes_on_the_results": {"notes": ["Relaxed Ba₂YCu₄O₈: space group Cmmm, 15 atoms in the primitive cell, 13.47 Å³ per atom, 6.13 g/cm³", "Neighbours: Ba has 10 O at 2.74 to 2.99 Å. Y has 8 O (4 at 2.39 and 4 at 2.40 Å) [YO₈ cube]. Cu1 has 4 O (1 at 1.84, 1 at 1.89 and 2 at 1.95 Å) [CuO₄ square, angles 86 to 94°]. Cu2 has 5 O (2 at 1.93, 2 at 1.96 and 1 at 2.26 Å) [CuO₅ square pyramid]. O1 and O2 have 2 Cu at 1.93 to 1.96 Å (166° apart), 2 Y at 2.39 to 2.40 Å and 2 Ba at 2.96 to 2.99 Å. O3 has 3 Cu (1 at 1.89 and 2 at 1.95 Å) and 2 Ba at 2.94 Å. O4 has 2 Cu at 1.84 and 2.26 Å (180° apart) and 4 Ba at 2.74 Å. The shortest Cu–Cu distance is 2.81 Å, Y–Cu 3.19 Å, Ba–Cu 3.40 Å, Ba–Y 3.68 Å, Ba–Ba 3.83 Å and Y–Y 3.83 Å.", "Formation energy: −1.588 eV per atom, from bcc Ba (space group Im-3m), hcp Y (space group P6_3/mmc), fcc Cu (space group Fm-3m) and O₂ molecules.", "Magnetism: no moments. No lower state came from starting with parallel or opposed spins.", "Band gap (revPBE+D3): none, so it is a metal. The density of states at the Fermi level, averaged over about 0.1 eV, is 0.24 per eV per atom."]}, "run_times": {"this_calculation": ["revPBE+D3 single point, 16 runs: from 9 s (15 atoms, 112 k-points, light settings) to 32 s (30 atoms, 60 k-points, spin-polarised, light settings) on 4 vCPUs, summing to 4.6 min.", "revPBE+D3 single point, 4 runs (30 atoms, spin-polarised, light settings): from 14 s (80 k-points) to 25 s (98 k-points) on 16 vCPUs (AMD EPYC), summing to 77 s.", "revPBE+D3 relaxation (15 atoms, 196 k-points, 7 steps): 8 s on 16 vCPUs (AMD EPYC).", "revPBE+D3 single point with band energies (15 atoms, 196 k-points, bands at 200 k-points): 21 s on 16 vCPUs (Intel Xeon).", "s-dftd3, D3 dispersion energies at several volumes (15 atoms): 1 s on 4 vCPUs (AMD EPYC).", "Together these used 47 vCPU-minutes."]}}